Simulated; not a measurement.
{"formula": "WMo2", "space_group": "Cmcm", "property": "relaxed structure and formation energy", "method": {"name": "r²SCAN", "program": "dft", "known_error": "On alloys and other crystals with few anions or none in our tests, it missed measured formation enthalpies by 0.05 eV per atom and volumes by 1.5% on average. Its competing phases and elements may have used any of our builds. Put on one zero, their energies agreed within 0.13 meV per atom in nine of ten, but about one magnetic run in fifty ended in another state."}, "notes": ["A learned potential took the relaxation's first steps, and DFT finished it. No distortion of lower symmetry was looked for, except any that an order of spins or orbitals brings, so the crystal may be unstable against one.", "The values with spin–orbit coupling rest on a further run, with no atom moved. All the others leave it out.", "The hull is built from a list of measured and predicted phases of these elements, in the same method. Most of those were relaxed by a learned potential and then loosely by DFT, which in a few left the potential's cell as it was.", "In our tests the cohesive energies of 22 transition metals missed by 0.4 eV per atom on average, and a compound carries its elements' errors in proportion.", "The states at the Fermi level are averaged over about 0.1 eV.", "A label such as Mo1 counts that element's sites, in the structure's order.", "The formation energy is relative to bcc W and bcc Mo.", "Our list of phases has no other structure of this formula, so none was compared."], "structure": {"cell": {"a": 3.157, "b": 13.389, "c": 4.465}, "sites": [["W", "4c", 0, 0.0834, 0.25], ["Mo", "4c", 0, 0.4167, 0.25], ["Mo", "4c", 0, 0.7498, 0.25]], "relaxed_in": "r²SCAN", "before_relaxation": {"source": "a calculated one from the Alexandria database", "space_group": "Cmcm", "cell": {"a": 3.179, "b": 13.408, "c": 4.486}, "sites": [["W", "4c", 0, 0.0834, 0.25], ["Mo", "4c", 0, 0.4166, 0.25], ["Mo", "4c", 0, 0.7499, 0.25]]}}, "values": {"formation_energy_eV_per_atom": 0.002, "energy_above_hull_meV_per_atom": 7, "cohesive_energy_eV_per_atom": 6.41, "band_gap_eV": 0.0, "states_at_fermi_level_per_eV_per_atom": 0.48, "unenhanced_sommerfeld_coefficient_mJ_per_K2_per_mol_of_atoms": 1.12, "density_g_per_cm3": 13.23, "volume_Å3_per_atom": 15.73, "magnetic_order": "none", "formation_energy_with_spin_orbit_eV_per_atom": 0.009, "band_gap_with_spin_orbit_eV": 0.0, "states_at_fermi_level_with_spin_orbit_per_eV_per_atom": 0.47, "dimensions_of_bonding": 3, "is_polar": false, "nearest_neighbours_Å": {"W–Mo": 2.73}, "neighbours": {"W": "10 Mo (8 at 2.73 and 2 at 3.16 Å) and 4 W at 3.16 Å", "Mo1": "6 W at 2.73 Å and 8 Mo (2 at 2.74 and 6 at 3.16 Å)", "Mo2": "4 W (2 at 2.73 and 2 at 3.16 Å) and 10 Mo (4 at 2.73, 2 at 2.74 and 4 at 3.16 Å)"}, "lowest_mixture_of_other_formulas": [{"formula": "WMo", "space_group": "Pm-3m", "share_of_atoms": 0.667, "formation_energy_eV_per_atom": -0.008, "structure_is_from": "OQMD"}, {"formula": "Mo", "share_of_atoms": 0.333}], "energy_above_that_mixture_meV_per_atom": 7}, "notes_on_the_results": {"notes": ["The relaxed crystal is itself among the listed phases, one from Alexandria.", "No lower state came from starting with parallel spins."]}, "run_times": {"relaxation_and_ground_state": ["The learned potential PET-MAD, first guess at the structure, which DFT may not use (6 atoms): 13 s on 4 vCPUs (AMD EPYC).", "r²SCAN single point, 5 runs (6 atoms): from 7 s (360 k-points, spin-polarised, light settings) to 17 s (972 k-points) on 4 vCPUs, summing to 59 s.", "r²SCAN relaxation (6 atoms, 450 k-points, 6 steps): 9 s on 4 vCPUs (AMD EPYC).", "r²SCAN relaxation (6 atoms, 972 k-points, 5 steps): 24 s on 16 vCPUs (Intel Xeon).", "r²SCAN single point with band energies (6 atoms, 450 k-points, bands at 375 k-points): 5 s on 16 vCPUs (AMD EPYC).", "r²SCAN single point with density of states (6 atoms, 288 k-points, 2,304-point k-mesh for the density of states): 15 s on 4 vCPUs (Intel Xeon).", "r²SCAN+SOC single point with density of states (6 atoms, 288 k-points, 2,304-point k-mesh for the density of states): 26 s on 16 vCPUs (AMD EPYC).", "Together these used 21 vCPU-minutes."]}}